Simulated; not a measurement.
{"material": "amorphous SiO₂/largely crystalline HfO₂ with an oxide layer of 50% Ga and 50% Zr", "family": "dipole layers between amorphous silica and largely crystalline hafnia", "design": {"dopant": "Zr", "codopant": "Ga", "share": 50}, "added_cations_1e14_per_cm2": {"Ga": 3.63, "Zr": 3.63}, "method": "Learned potentials made this structure. NEP89 quenched the two films, and PET-MAD relaxed them, and then, with every mass set to 25 u, melted the middle of the stack at 5000 K, held it at 3200 K for 4.5 ps, cooled it to 1400 K in 9 ps and then to 100 K, and relaxed it. r²SCAN at 500 eV (PAW, Γ point, dipole correction) then relaxed it for up to 12 steps, towards 0.12 eV/Å. Atoms tagged 0 stayed where the potentials put them, and those tagged 2 moved as one body. The undoped stacks' and crystalline oxides' values were calculated beforehand in the DFT code, with the same PAW files. A threshold shift is the vacuum step of a blank, which is the same stack with a layer of HfO₂, less this stack's.", "check_against_measurements": "This method missed its check: for six elements, differences between mean shifts were 0.32 V off, where 0.25 was allowed and predicting no change gives 0.44. That supports a large change's direction, and not its size. The other quantities are unchecked. No measured shift was compared for Ga. No measured shift was compared for Zr.", "limits": "There is no silicon channel, gate metal or fixed charge, and the layer was put at the interface by hand. The potentials have no explicit long-range electrostatics. PET-MAD's energies favour large dipoles more than r²SCAN's do, so it probably exaggerates differences between layers. The slab's free faces can set its gap. The melt's height is fixed by an assumed volume for each oxide, which the added thickness mostly repeats.", "note": "This is one small glass. Its step scatters from glass to glass by 0.6 to 1.2 V, depending on the layer, so only the mean of many is a prediction. A state's shares are as the DFT code divides it among the atoms, and another division would give other shares.", "zero_of_the_shifts": "The blank only adds HfO₂ to HfO₂, which should shift nothing, yet its vacuum step lies 0.26 ± 0.05 V from that of the stack with no layer, for an unknown cause. So the zero of these shifts is unsure by about that much, and those from the blank were mostly more negative than the measured ones.", "threshold_shift_of_all_cells_V": {"mean": 0.006, "standard_error": 0.062, "cells": 125, "mean_from_the_stack_with_no_layer": 0.278}, "r2SCAN": {"vacuum_step_hafnia_less_silica_eV": -1.379, "slab_gap_eV": 3.88, "highest_filled_state_shares": {"Si": 0.0, "O": 0.93, "Hf": 0.05, "Ga": 0.01, "Zr": 0.0}, "lowest_empty_state_shares": {"Si": 0.0, "O": 0.41, "Hf": 0.56, "Ga": 0.01, "Zr": 0.02}, "threshold_shift_V": -0.149, "largest_force_left_eV_per_angstrom": 0.072, "dopants": {"Ga": {"effective_coordination_number": 4.02, "oxygen_bond_angstrom": 1.857, "share_of_its_oxygens_on_Si": 0.21, "share_of_its_oxygens_on_Hf": 0.79}, "Zr": {"effective_coordination_number": 4.43, "oxygen_bond_angstrom": 2.036, "share_of_its_oxygens_on_Si": 0.38, "share_of_its_oxygens_on_Hf": 0.56}}, "Si_O_Si_bridges": 41, "oxygens_on_one_Si": 14, "O_O_bonds": 0}, "structure_from_the_learned_potentials": {"cell_angstrom": [10.5, 10.5, 29.0], "elements": "Si O O O O O O O O O Si O Si O O Si Si Si O O O O Si O O O O O Si O O Si O O O Si Si O O O O O O O O Si O Si O O Si Si Si O Si Si Si Si O O Si O O Si O O O Si O O Si O O O Hf Hf Hf O O Hf Hf O O O O Hf O O O Hf O O Hf O O O Hf O O Hf Hf Hf O Hf O O O O Hf O Hf O O O Hf Hf O O O O Hf O Hf O Hf O O O O Hf O O O O O O O Hf O O O O Hf Hf Ga Ga Zr Zr Ga O Ga O Zr O O O O O Zr O O O O O O O", "tags": "1011111110001011000010010010010011111100010010001011111110001100110001112112111111112222111212121212212112212222211121222121221212221121112112221111111111111111111111", "positions_angstrom": [[6.298, 6.178, 14.361], [1.604, 3.578, 8.68], [9.019, 1.78, 9.496], [3.804, 3.594, 11.862], [6.318, 5.379, 12.956], [8.238, 9.984, 10.178], [3.672, 1.424, 10.246], [6.056, 4.57, 10.379], [5.278, 9.936, 10.805], [5.848, 6.997, 9.043], [1.526, 3.075, 7.147], [8.261, 9.441, 5.416], [6.88, 4.37, 11.797], [1.726, 1.472, 7.081], [10.172, 6.52, 11.731], [0.218, 8.036, 11.826], [8.939, 3.014, 6.062], [4.393, 4.19, 7.089], [9.164, 0.213, 7.539], [5.529, 4.785, 6.03], [1.947, 1.826, 12.407], [5.599, 0.946, 6.244], [9.341, 0.075, 5.921], [9.479, 8.793, 12.577], [7.541, 5.536, 7.6], [2.897, 3.779, 6.483], [1.402, 0.75, 15.0], [0.413, 10.182, 5.659], [8.28, 0.438, 8.859], [2.966, 5.832, 13.179], [4.138, 5.215, 8.322], [7.196, 8.347, 6.048], [1.872, 5.084, 10.858], [7.104, 7.639, 14.365], [0.826, 0.617, 9.818], [10.271, 1.628, 10.499], [1.339, 9.612, 9.519], [9.596, 5.91, 16.122], [1.435, 9.415, 7.899], [3.192, 10.084, 6.011], [8.231, 4.339, 5.358], [6.505, 10.04, 13.166], [5.116, 2.912, 7.784], [6.744, 0.899, 8.574], [8.297, 6.88, 9.854], [7.1, 5.345, 6.04], [7.702, 2.66, 7.085], [7.386, 6.855, 8.544], [2.835, 9.448, 10.105], [7.171, 6.848, 5.36], [0.895, 4.26, 9.926], [5.048, 5.688, 9.628], [3.414, 2.002, 11.783], [8.394, 4.715, 11.395], [4.103, 10.4, 9.781], [9.248, 5.833, 10.62], [5.075, 10.107, 12.405], [1.708, 10.411, 6.643], [7.702, 8.119, 7.577], [9.097, 1.572, 5.27], [7.894, 2.542, 13.94], [7.169, 2.557, 15.412], [4.488, 10.1, 8.24], [6.295, 1.896, 7.382], [0.398, 8.549, 10.274], [10.171, 5.192, 9.454], [5.653, 8.899, 6.066], [4.717, 10.113, 6.631], [10.487, 3.394, 6.573], [7.017, 2.895, 12.578], [3.192, 5.126, 11.774], [4.135, 6.113, 10.87], [4.727, 5.91, 23.73], [0.908, 5.842, 19.91], [5.346, 2.316, 18.114], [6.166, 9.413, 22.203], [2.524, 4.246, 19.675], [3.834, 9.374, 19.929], [8.877, 9.356, 15.871], [0.017, 2.27, 18.392], [2.591, 7.768, 19.607], [9.134, 3.57, 14.172], [6.413, 2.384, 19.981], [7.008, 5.914, 19.998], [2.286, 5.912, 23.679], [0.916, 2.412, 22.198], [9.978, 9.412, 23.73], [5.051, 0.663, 21.912], [3.509, 5.902, 19.664], [8.012, 0.57, 19.601], [9.423, 0.526, 18.1], [10.3, 7.662, 21.915], [5.316, 8.737, 15.032], [5.052, 7.661, 21.916], [1.353, 7.69, 17.933], [10.302, 4.163, 21.914], [8.203, 7.578, 16.199], [2.286, 2.412, 23.671], [6.899, 0.881, 17.793], [8.832, 4.16, 23.307], [6.169, 2.412, 22.208], [7.723, 4.038, 19.565], [9.978, 5.911, 23.73], [7.874, 7.841, 19.698], [1.366, 3.928, 17.915], [5.052, 4.16, 21.916], [2.327, 0.659, 21.716], [9.308, 4.368, 18.246], [0.917, 5.912, 22.204], [2.286, 9.415, 23.676], [3.58, 4.159, 23.304], [7.537, 2.414, 23.686], [7.58, 4.157, 21.723], [9.015, 2.366, 19.816], [0.265, 5.952, 17.859], [8.46, 4.13, 16.24], [7.579, 0.667, 21.723], [1.249, 2.357, 20.094], [7.578, 7.661, 21.722], [4.727, 9.411, 23.727], [3.58, 0.66, 23.301], [1.678, 1.004, 17.863], [6.166, 5.91, 22.206], [6.4, 8.489, 16.862], [3.581, 7.66, 23.305], [7.536, 9.415, 23.676], [6.464, 9.318, 19.685], [2.33, 4.163, 21.717], [4.248, 0.475, 18.07], [8.831, 7.661, 23.306], [9.98, 2.41, 23.727], [10.3, 0.661, 21.912], [1.352, 9.494, 20.089], [4.672, 0.034, 15.526], [4.727, 2.409, 23.73], [3.822, 2.73, 19.366], [3.949, 7.917, 17.917], [2.619, 0.533, 19.631], [7.537, 5.913, 23.678], [1.516, 3.478, 14.759], [8.943, 7.226, 18.14], [2.329, 7.661, 21.721], [0.916, 9.412, 22.202], [8.832, 0.661, 23.306], [5.101, 9.289, 18.384], [2.372, 4.007, 16.226], [2.99, 0.859, 16.184], [8.388, 0.738, 16.334], [2.741, 7.42, 16.643], [4.379, 8.795, 13.07], [2.94, 7.617, 13.503], [7.092, 5.486, 15.587], [8.331, 10.236, 12.196], [8.94, 9.399, 20.144], [9.83, 1.123, 11.975], [4.38, 1.044, 12.697], [1.52, 8.292, 12.667], [4.859, 6.702, 14.858], [0.57, 2.091, 13.829], [8.568, 1.029, 14.044], [3.065, 8.441, 15.211], [3.765, 2.767, 16.547], [2.034, 5.773, 16.47], [0.304, 3.094, 10.848], [9.652, 2.405, 16.474], [6.811, 3.753, 17.771]]}, "structure_after_r2SCAN": {"cell_angstrom": [10.5, 10.5, 29.0], "elements": "Si O O O O O O O O O Si O Si O O Si Si Si O O O O Si O O O O O Si O O Si O O O Si Si O O O O O O O O Si O Si O O Si Si Si O Si Si Si Si O O Si O O Si O O O Si O O Si O O O Hf Hf Hf O O Hf Hf O O O O Hf O O O Hf O O Hf O O O Hf O O Hf Hf Hf O Hf O O O O Hf O Hf O O O Hf Hf O O O O Hf O Hf O Hf O O O O Hf O O O O O O O Hf O O O O Hf Hf Ga Ga Zr Zr Ga O Ga O Zr O O O O O Zr O O O O O O O", "tags": "1011111110001011000010010010010011111100010010001011111110001100110001112112111111112222111212121212212112212222211121222121221212221121112112221111111111111111111111", "positions_angstrom": [[6.258, 5.97, 14.293], [1.604, 3.578, 8.68], [8.989, 1.775, 9.512], [3.788, 3.574, 11.91], [6.182, 5.103, 12.936], [8.241, 9.899, 10.086], [3.772, 1.478, 10.193], [6.048, 4.511, 10.291], [5.319, 9.946, 10.762], [5.848, 6.997, 9.043], [1.526, 3.075, 7.147], [8.261, 9.441, 5.416], [6.848, 4.251, 11.704], [1.726, 1.472, 7.081], [10.228, 6.479, 11.68], [0.188, 8.021, 11.79], [8.939, 3.014, 6.062], [4.393, 4.19, 7.089], [9.164, 0.213, 7.539], [5.529, 4.785, 6.03], [1.95, 1.695, 12.216], [5.599, 0.946, 6.244], [9.341, 0.075, 5.921], [9.381, 8.673, 12.508], [7.541, 5.536, 7.6], [2.897, 3.779, 6.483], [1.482, 0.567, 14.753], [0.413, 10.182, 5.659], [8.28, 0.438, 8.859], [2.919, 5.884, 13.138], [4.138, 5.215, 8.322], [7.196, 8.347, 6.048], [1.892, 5.049, 10.83], [7.11, 7.386, 14.126], [0.836, 0.658, 9.709], [10.28, 1.604, 10.46], [1.355, 9.642, 9.508], [9.71, 5.638, 15.818], [1.435, 9.415, 7.899], [3.192, 10.084, 6.011], [8.231, 4.339, 5.358], [6.485, 9.87, 13.121], [5.116, 2.912, 7.784], [6.744, 0.899, 8.574], [8.308, 6.879, 9.847], [7.1, 5.345, 6.04], [7.702, 2.66, 7.085], [7.386, 6.855, 8.544], [2.841, 9.523, 10.132], [7.171, 6.848, 5.36], [0.881, 4.235, 9.93], [5.052, 5.675, 9.611], [3.44, 1.98, 11.737], [8.344, 4.749, 11.413], [4.131, 10.434, 9.764], [9.238, 5.812, 10.61], [5.064, 10.057, 12.356], [1.708, 10.411, 6.643], [7.702, 8.119, 7.577], [9.097, 1.572, 5.27], [7.854, 2.372, 13.741], [7.124, 2.392, 15.194], [4.488, 10.1, 8.24], [6.295, 1.896, 7.382], [0.414, 8.58, 10.267], [10.144, 5.145, 9.449], [5.653, 8.899, 6.066], [4.717, 10.113, 6.631], [10.487, 3.394, 6.573], [7.028, 2.715, 12.347], [3.191, 5.111, 11.773], [4.162, 6.08, 10.877], [4.823, 5.552, 23.417], [1.017, 5.511, 19.597], [5.421, 1.973, 17.773], [6.262, 9.055, 21.89], [2.613, 3.89, 19.363], [3.914, 9.012, 19.667], [8.943, 9.096, 15.524], [0.11, 1.923, 18.077], [2.71, 7.381, 19.308], [9.094, 3.394, 13.964], [6.506, 2.024, 19.681], [7.102, 5.574, 19.696], [2.381, 5.554, 23.366], [1.011, 2.054, 21.885], [10.074, 9.054, 23.417], [5.147, 0.305, 21.599], [3.618, 5.529, 19.383], [8.104, 0.242, 19.315], [9.512, 0.195, 17.788], [10.396, 7.304, 21.602], [5.475, 8.607, 14.844], [5.148, 7.303, 21.603], [1.539, 7.338, 17.612], [10.397, 3.805, 21.601], [8.345, 7.295, 15.919], [2.381, 2.055, 23.358], [6.978, 0.555, 17.526], [8.927, 3.803, 22.994], [6.264, 2.054, 21.895], [7.803, 3.695, 19.27], [10.074, 5.554, 23.416], [7.943, 7.51, 19.379], [1.433, 3.598, 17.594], [5.147, 3.803, 21.602], [2.423, 0.302, 21.403], [9.379, 4.098, 17.964], [1.012, 5.555, 21.891], [2.381, 9.058, 23.363], [3.675, 3.802, 22.991], [7.632, 2.057, 23.373], [7.675, 3.8, 21.41], [9.115, 2.035, 19.498], [0.409, 5.653, 17.539], [8.501, 3.884, 16.02], [7.675, 0.31, 21.41], [1.344, 2.005, 19.778], [7.674, 7.304, 21.409], [4.822, 9.053, 23.414], [3.675, 0.302, 22.988], [1.752, 0.644, 17.569], [6.261, 5.553, 21.892], [6.556, 8.269, 16.663], [3.676, 7.302, 22.992], [7.632, 9.058, 23.363], [6.546, 9.009, 19.462], [2.425, 3.806, 21.404], [4.314, 0.115, 17.823], [8.926, 7.304, 22.993], [10.075, 2.053, 23.414], [10.396, 0.304, 21.599], [1.427, 9.13, 19.771], [4.924, -0.101, 15.34], [4.822, 2.052, 23.417], [3.935, 2.436, 19.028], [4.156, 7.518, 17.699], [2.678, 0.144, 19.34], [7.632, 5.555, 23.365], [1.52, 3.34, 14.478], [9.072, 6.948, 17.837], [2.424, 7.304, 21.408], [1.012, 9.054, 21.889], [8.928, 0.304, 22.993], [5.205, 8.962, 18.157], [2.488, 3.656, 15.935], [3.058, 0.399, 15.928], [8.436, 0.436, 16.069], [3.047, 7.036, 16.352], [4.357, 8.716, 12.938], [2.884, 7.674, 13.416], [7.144, 5.335, 15.49], [8.285, 10.126, 12.081], [9.022, 9.052, 19.82], [9.862, 0.968, 11.882], [4.39, 0.998, 12.666], [1.424, 8.365, 12.702], [4.866, 6.569, 14.862], [0.57, 1.91, 13.662], [8.522, 0.862, 13.859], [3.144, 8.435, 15.167], [3.802, 2.362, 16.236], [2.25, 5.437, 16.209], [0.264, 3.078, 10.857], [9.693, 2.12, 16.175], [6.86, 3.446, 17.507]]}, "run_times": ["melt and quench of 2 cells with the learned potential PET-MAD, 64 runs (166 atoms): 2,154 to 4,766 s each on 4 vCPUs (AMD EPYC, Intel Xeon).", "r²SCAN relaxation, 128 runs (166 atoms): 99 to 749 s each on 16 vCPUs (AMD EPYC, Intel Xeon).", "HSE06 single point, 4 runs (166 atoms): 464 to 892 s each on 16 vCPUs (AMD EPYC, Intel Xeon)."]}